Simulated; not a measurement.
{"formula": "RhS2O6F2", "space_group": "P-1", "property": "electric field gradients and quadrupole couplings", "method": {"name": "r²SCAN+rVV10", "program": "dft", "known_error": "In our tests on 74 crystals, none a known magnet or with a U, 83 quadrupole couplings lay typically 10% from the measured ones, but small ones can be far off, and in four salts with nearly degenerate d orbitals Fe's Mössbauer splittings were mostly 1.6 to 3 times too large."}, "notes": ["The gradients are for atoms at rest. Vzz is the tensor's principal value of largest size. A coupling is the size of eQVzz/h, for the isotope's tabulated quadrupole moment Q (Stone, IAEA, INDC(NDS)-0833, 2021). A site's number counts its element's sites in the structure's order.", "The gradients are those of the magnetic state, whose order, uneven filling of the orbitals or slight distortion can give a site a gradient or an asymmetry that the structure's symmetry forbids. Where it makes a site's atoms differ, the largest is given. An NQR line leaves out the hyperfine field of that order, which would split it.", "The remaining notes are on the crystal's structure and ground state.", "Without a U, the gap in r²SCAN+rVV10 of a compound with moments on an open d shell can be several times too narrow.", "r²SCAN+rVV10 can choose the wrong magnetic order, or give one to a crystal that really has none."], "caution": "The crystal's structure or ground state is in some doubt; see the notes after the results.", "values": {"sites": {"Rh": {"Vzz_1e21_V_per_m2": -12.4, "asymmetry": 0.06}, "S": {"Vzz_1e21_V_per_m2": 7.63, "asymmetry": 0.35, "isotope": "33S", "quadrupole_coupling_size_MHz": 12.8, "highest_NQR_line_MHz": 6.53}, "O1": {"Vzz_1e21_V_per_m2": 14.3, "asymmetry": 0.29, "Vzz_axis": "towards a neighbouring S", "isotope": "17O", "quadrupole_coupling_size_MHz": 8.87, "highest_NQR_line_MHz": 2.62}, "O2": {"Vzz_1e21_V_per_m2": 12.8, "asymmetry": 0.13, "Vzz_axis": "towards a neighbouring S", "isotope": "17O", "quadrupole_coupling_size_MHz": 7.94, "highest_NQR_line_MHz": 2.37}, "O3": {"Vzz_1e21_V_per_m2": 14.1, "asymmetry": 0.34, "Vzz_axis": "towards a neighbouring S", "isotope": "17O", "quadrupole_coupling_size_MHz": 8.74, "highest_NQR_line_MHz": 2.56}, "F": {"Vzz_1e21_V_per_m2": 24.6, "asymmetry": 0.0}}}, "structure": {"cell": {"a": 4.813, "b": 4.977, "c": 6.914, "alpha": 92.56, "beta": 90.91, "gamma": 118.11}, "sites": [["Rh", "1a", 0, 0, 0], ["S", "2i", 0.3414, 0.6764, 0.7635], ["O", "2i", 0.0557, 0.6893, 0.8179], ["O", "2i", 0.34, 0.3943, 0.7989], ["O", "2i", 0.3688, 0.0438, 0.1801], ["F", "2i", 0.3284, 0.6851, 0.5387]], "relaxed_in": "r²SCAN+rVV10", "starting_structure": "a calculated one from the Alexandria database"}, "ground_state": {"method": "r²SCAN+rVV10", "program": "dft", "energy_above_hull_meV_per_atom": 46, "magnetic_order": "antiferromagnetic", "kind_of_order_is_decided_in_this_method": false}, "notes_on_the_results": {"notes": ["By Löwdin's projections, O1's p orbital along the axis of Vzz holds 1.43 electrons, and the two across it 1.76 each on average; O2's p orbital along the axis of Vzz holds 1.45 electrons, and the two across it 1.74 each on average; O3's p orbital along the axis of Vzz holds 1.43 electrons, and the two across it 1.76 each on average. These counts move charge from anions to cations, so they compare only between sites with like neighbours, and to about 0.03 electron. In our tests such counts followed large changes of a gradient, but not always those of about 10%.", "The remaining notes are on the crystal's structure and ground state.", "The crystal's relaxation began in space group P-3 with 11 atoms in the primitive cell, and didn't keep that symmetry.", "The magnetic order is undecided, since the lowest states are too close to rank with confidence.", "The ground state leaves out spin–orbit coupling, which is strong on Rh, and can change or remove the moments, and with them the order and any gap."]}, "run_times": {"this_property": ["r²SCAN+rVV10 single point with electric field gradients (22 atoms, 144 k-points, spin-polarised): 57 s on 16 vCPUs (AMD EPYC).", "r²SCAN+rVV10 single point (22 atoms, 144 k-points, spin-polarised): 71 s on 16 vCPUs (AMD EPYC).", "Together these used 34 vCPU-minutes."]}}